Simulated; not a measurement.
{"formula": "BaAsS3", "space_group": "Pna2_1", "property": "Bader charges", "method": {"name": "r²SCAN+rVV10, with Bader's analysis of the density", "program": "our DFT code", "known_error": "In our tests on over 100 crystals, our DFT code's and VASP's mean charges of an element differed by 0.01 e in the median, and by about 0.3 e at most, in perchlorates, where our DFT code's match a calculation with all the electrons."}, "notes": ["Sites are numbered by element in the order of the structure's list, and are given only where an element's atoms differ by 0.05 e or more.", "A Bader charge is not an oxidation state: in a salt it's usually smaller, and in an alloy it also counts how the atoms share the space.", "Our own script averages the atoms' charges, and gives any maximum of the density on a bond between two like atoms of a non-metal or metalloid to those atoms.", "Electrons between the atoms, as in an electride, count as an atom's unless the density has a maximum there."], "caution": "The crystal's structure or ground state is in some doubt; see the notes after the results.", "values": {"mean_charges_e": {"Ba": 1.53, "As": 0.93, "S": -0.82}, "charges_of_unlike_sites_e": {"S1": -0.74, "S2": -0.85, "S3": -0.87}, "mean_basin_volumes_Å3": {"Ba": 26.5, "As": 16.8, "S": 29.3}}, "structure": {"cell": {"a": 8.275, "b": 6.784, "c": 9.355}, "sites": [["Ba", "4a", 0.0848, 0.0446, 0], ["As", "4a", 0.0898, 0.5404, 0.2193], ["S", "4a", 0.0178, 0.4429, 0.5], ["S", "4a", 0.1954, 0.8203, 0.2829], ["S", "4a", 0.215, 0.8252, 0.7149]], "relaxed_in": "r²SCAN+rVV10", "starting_structure": "a calculated one from the Alexandria database"}, "ground_state": {"method": "r²SCAN+rVV10", "program": "our DFT code", "energy_above_hull_meV_per_atom": 100, "magnetic_order": "none"}, "notes_on_the_results": {"notes": ["The remaining notes are on the crystal's structure and ground state.", "Another structure of this formula, one built by analogy with a form of BaPS₃, in space group P2_1/c, lies 95 meV per atom below the crystal.", "The ground state's bands, in r²SCAN+rVV10, touch or overlap only slightly, and that functional can close a real gap."]}, "run_times": {"this_property": ["Our DFT code, r²SCAN+rVV10 single point with Bader charges (20 atoms, 180 k-points): 68 s on 16 vCPUs (Intel Xeon)."]}}